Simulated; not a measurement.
{"formula": "Eu(NH3)(BH4)2", "space_group": "Pnma", "property": "refractive index and optical absorption", "method": {"name": "r²SCAN by independent particles, moved to HSE06's gap, without excitons, local fields, phonons or spin–orbit coupling", "program": "dft", "known_error": "We have no test on magnets, and in our tests on 54 other crystals with direct gaps over 1.2 eV, it missed the refractive index measured below the gap by 3% on average."}, "notes": ["The onsets share the error of HSE06's gap. In our tests on three rock-salt chalcogenides of divalent europium, HSE06's gap was 1 to 1.5 eV narrower than the measured one, and we have no test on its other compounds.", "Coordinates of k are in the reciprocal axes of the conventional cell.", "The remaining notes are on the crystal's structure and ground state.", "r²SCAN can make the volume of a compound of divalent Eu 5% too small.", "r²SCAN puts europium's filled 4f states too high, so the real gap may be much wider than r²SCAN's.", "r²SCAN can choose the wrong magnetic order, or give one to a crystal that really has none."], "caution": "Some of these results are doubtful; see the notes after them.", "structure": {"cell": {"a": 12.625, "b": 4.941, "c": 8.334}, "sites": [["N", "4c", 0.1224, 0.25, 0.0729], ["H", "4c", 0.0414, 0.25, 0.5211], ["H", "4c", 0.0946, 0.25, 0.9586], ["H", "4c", 0.2471, 0.25, 0.561], ["H", "4c", 0.3613, 0.25, 0.3971], ["H", "4c", 0.4201, 0.25, 0.8206], ["H", "8d", 0.05, 0.0503, 0.7317], ["H", "8d", 0.0907, 0.0858, 0.1283], ["H", "8d", 0.2272, 0.0502, 0.352], ["Eu", "4c", 0.3295, 0.25, 0.085], ["B", "4c", 0.0162, 0.25, 0.6626], ["B", "4c", 0.266, 0.25, 0.4168]], "relaxed_in": "r²SCAN", "starting_structure": "a guess, made by putting other elements into another crystal's structure, and relaxing or resizing it with learned potentials"}, "values": {"refractive_index_at_long_wavelengths": 1.66, "electronic_permittivity": 2.77, "refractive_index_at_589_nm": 1.69, "refractive_index_at_589_nm_by_polarisation": {"along a": 1.69, "along b": 1.7, "along c": 1.7}, "birefringence_at_long_wavelengths": 0.007, "birefringence_at_589_nm": 0.011, "abbe_number": 27, "onset_of_direct_absorption_at_1_per_μm_eV": 3.77, "onset_above_band_gap_eV": 0.06, "onset_of_direct_absorption_at_10_per_μm_eV": 4.0, "direct_absorption_at_589_nm_per_μm": 0, "efficiency_of_an_ideal_solar_cell_0.5_μm_thick_by_direct_absorption_percent": 0.4}, "ground_state": {"method": "r²SCAN", "program": "dft", "energy_above_hull_meV_per_atom": 0, "magnetic_order": "ferromagnetic"}, "notes_on_the_results": {"notes": ["Every transition is moved up by 2.13 eV, which makes the least direct gap 3.71 eV, as in HSE06. That is also its band gap.", "The transition across r²SCAN's least direct gap, at a point near k = (0, 0.18, 0), is weak: its Kane energy 2|p|²/m is 0.02 eV, as a mean over polarisations (0.00 along a, 0.05 along b and 0.00 along c). That is summed over the 2 transitions within about 0.03 eV of the lowest. No transition at that point up to 3.0 eV higher has a mean Kane energy of 1 eV.", "The polarisations' onsets lie close together: their spread, from where one reaches 1 per μm to where all do, is 0.04 eV.", "Up to 11 eV, the mean ε₂, smoothed by 0.1 eV, has peaks of 1.2 at 4.3 eV, 0.77 at 4.9 eV, 0.36 at 6.3 eV and 4.7 at 10.3 eV.", "The shift exceeds the gap that it corrects, so the strength of the absorption near the edge is uncertain. Where that absorption is strong, the index is uncertain too, even at long wavelengths. In a magnet one shift for all transitions is crude, and those within an ion's own shell, which colour many such crystals, are missing. r²SCAN misplaces the f levels of Eu, so the transitions from or to them are unreliable.", "The remaining notes are on the crystal's structure and ground state.", "The crystal's relaxation began in space group P2_12_12_1 with 60 atoms in the primitive cell, and ended within 0.03 Å of the higher symmetry of space group Pnma."]}, "run_times": {"this_property": ["HSE06 single point with band energies (60 atoms, 20 k-points, bands at 7 k-points, spin-polarised): 2.6 min on 16 vCPUs (Intel Xeon).", "r²SCAN single point with independent-particle optics (60 atoms, 96 k-points, 274 bands, k·p interpolation between the k-points, spin-polarised): 3.5 min on 16 vCPUs (Intel Xeon).", "r²SCAN single point with independent-particle optics (60 atoms, 96 k-points, 1 k-point for the optics, 124 empty bands, spin-polarised): 4.0 min on 16 vCPUs (Intel Xeon).", "Together these used 2.7 vCPU-hours."]}}